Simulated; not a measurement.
{"formula": "Y2Ir3Si", "space_group": "P6_3/mmc", "property": "Mössbauer parameters", "of": {"nucleus": "193Ir"}, "method": {"name": "r²SCAN", "program": "dft", "known_error": "These runs use's own PAW data, which differ from the ground state's."}, "notes": ["Spin–orbit coupling is left out, which can move the gradients at and beside Ir. In our tests it moved some heavy elements' by next to nothing, and Bi's in Bi₂Se₃ by over half.", "Where the asymmetry is near 1, the signs and Vzz's axis say little."], "caution": "The crystal's structure or ground state is in some doubt; see the notes after the results.", "values": {"sites": {"Ir": {"isomer_shift_mm_per_s": 0.56, "quadrupole_splitting_mm_per_s": -4.07, "Vzz_1e21_V_per_m2": -23.5, "asymmetry": 0.88, "Vzz_axis": "at right angles to c"}}}, "structure": {"cell": {"a": 5.519, "c": 7.88}, "sites": [["Y", "4f", "1/3", "2/3", 0.0625], ["Ir", "6h", 0.8323, 0.6646, 0.25], ["Si", "2a", 0, 0, 0]], "relaxed_in": "r²SCAN", "starting_structure": "a calculated one from the Alexandria database"}, "ground_state": {"method": "r²SCAN", "program": "dft", "energy_above_hull_meV_per_atom": 31, "magnetic_order": "none"}, "notes_on_the_results": {"notes": ["The parameters are for atoms at rest. Velocities are for the γ ray of 73 keV. The splitting has the sign of eQVzz, for the ground level's tabulated quadrupole moment Q of +751 mb (Stone, IAEA, INDC(NDS)-0833, 2021).", "By Löwdin's projections in the DFT code, Ir's d orbitals hold 8.06 electrons, and dxy + dx²−y² − (dxz + dyz)/2 − dz² is +0.17, with z along the axis of Vzz. These counts move charge from anions to cations, so they compare only between sites with like neighbours, and to about 0.03 electron. A positive imbalance makes Vzz more positive, but uneven p orbitals, which aren't counted, often outweigh it.", "The isomer shift is against Ir metal, from the density at the nucleus by a straight line that is fitted to the measured shifts of 7 sites. So few sites make the known error itself unsure, and five of them are complex ions, which we calculated in salts of our own choice.", "The remaining notes are on the crystal's structure and ground state.", "Another structure of this formula, one from Alexandria in space group R-3m, lies 9 meV per atom below the crystal."]}, "run_times": {"this_property": ["r²SCAN single point with electric field gradients (12 atoms, 1,152 k-points): 79 s on 4 vCPUs (Intel Xeon).", "r²SCAN single point with electric field gradients on a coarser k-mesh as a check (12 atoms, 567 k-points): 36 s on 4 vCPUs (Intel Xeon).", "r²SCAN single point (12 atoms, 567 k-points): 26 s on 4 vCPUs (AMD EPYC).", "Together these used 9.4 vCPU-minutes."]}}